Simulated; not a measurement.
{"formula": "W4Mn", "space_group": "I4/m", "property": "magnetic ground state among collinear orders", "method": {"name": "r²SCAN", "program": "dft", "known_error": "On metals of V to Ni other than oxides and halides in our tests, it told rightly whether a magnet has a net moment or is an antiferromagnet in 82 of 96, made strong magnets' net moments 14% too large on average, and gave moments to 13 of 22 that have no magnetic order. Its competing phases and elements may have used any of our builds. Put on one zero, their energies agreed within 0.13 meV per atom in nine of ten, but about one magnetic run in fifty ended in another state."}, "notes": ["The moments are spins alone, and a site's is that within a sphere whose radius is about 0.4 of its atom's shortest bond.", "The values with spin–orbit coupling rest on a further run, with no atom moved and the spins started along c. All the others leave it out.", "Plain r²SCAN's moments in the antiferromagnetic metals that we tested were about right where the measured ones are large, but 1 to 2 μB too high where those are about 2 μB or less. Plain r²SCAN also gives moments, small or large, to many metals that have no magnetic order."], "caution": "Some of these results are doubtful; see the notes after them.", "structure": {"cell": {"a": 6.965, "c": 3.164}, "sites": [["W", "8h", 0.1994, 0.3963, 0], ["Mn", "2a", 0, 0, 0]], "relaxed_in": "r²SCAN", "starting_structure": "a calculated one from the Alexandria database"}, "values": {"magnetic_order": "antiferromagnetic", "kind_of_order_is_decided_in_this_method": true, "net_moment_μB_per_formula_unit": 0.0, "site_moments_μB": {"W": [0.19, -0.19], "Mn": [3.02, -3.02]}, "with_spin_orbit": {"sizes_of_spin_moments_μB": {"W": 0.18, "Mn": 3.02}}, "without_it_on_the_same_k_points": {"sizes_of_spin_moments_μB": {"W": 0.18, "Mn": 3.02}}, "list_of_orders": [{"order": "the ground state's order (spins opposed in none of the Mn–Mn pairs at 3.15 Å and all at 5.17 Å)", "energy_meV_per_magnetic_atom": -19.5}, {"order": "parallel spins", "energy_meV_per_magnetic_atom": 0}, {"order": "spins opposed in none of the Mn–Mn pairs at 3.15 Å and half at 5.17 Å", "energy_meV_per_magnetic_atom": 21}, {"order": "spins opposed in half of the Mn–Mn pairs at 3.15 Å and 3/4 at 5.17 Å", "energy_meV_per_magnetic_atom": 39}, {"order": "spins opposed in all of the Mn–Mn pairs at 3.15 Å and half at 5.17 Å", "energy_meV_per_magnetic_atom": 80}]}, "ground_state": {"method": "r²SCAN", "program": "dft", "energy_above_hull_meV_per_atom": 136}, "notes_on_the_results": {"notes": ["By their coarse meshes of k-points, the list's energies can be several meV off.", "Spins are parallel out to 3.16 Å, and opposed in all of the Mn–Mn pairs at 5.17 Å and in none at 6.33 Å. The spins form alternating (100) layers, 3.5 Å apart.", "This is the lowest state found from seven collinear starts. The list's distances and energies, per Mn, are from rougher runs with fewer k-points, on the structure relaxed from parallel spins. With the two compared states relaxed and with the full k-points, this state lies 37 meV per Mn below parallel spins. The list leaves out further states, from +64 up."]}}